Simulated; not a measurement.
{"formula": "Ni2(SO4)3", "space_group": "R-3", "property": "band gap", "method": {"name": "HSE06, without phonons or spin–orbit coupling", "program": "dft", "known_error": "In our tests on 44 magnetic insulators of 3d metals, HSE06 missed the measured gap, mostly an edge of absorption, by 0.7 eV on average, and was usually too wide."}, "notes": ["HSE06 can hold up moments and open a false gap in a compound that is really a metal, as many with one d electron or a mixed valence are.", "Coordinates of k are in the reciprocal axes of the conventional cell.", "The remaining notes are on the crystal's structure and ground state.", "r²SCAN+U can choose the wrong magnetic order, or give one to a crystal that really has none."], "caution": "The crystal's structure or ground state is in some doubt; see the notes after the results.", "structure": {"cell": {"a": 8.071, "c": 22.181}, "sites": [["Ni", "6c", 0, 0, 0.1417], ["Ni", "6c", 0, 0, 0.3451], ["S", "18f", 0.0079, 0.2955, 0.2509], ["O", "18f", 0.0178, 0.2166, 0.193], ["O", "18f", 0.0457, 0.8293, 0.0849], ["O", "18f", 0.0884, 0.8588, 0.7022], ["O", "18f", 0.0987, 0.8708, 0.3981]], "relaxed_in": "r²SCAN+U (U = 2.4 eV on Ni)", "starting_structure": "a calculated one from the Materials Project"}, "values": {"band_gap_eV": 1.03, "gap_type": "direct", "valence_top_at": "zone-boundary point k = (0.5, 0, 0.5)", "conduction_bottom_at": "zone-boundary point k = (0.5, 0, 0.5)", "least_direct_gap_eV": 1.03, "sizes_of_the_largest_moments_within_atomic_spheres_μB": {"Ni": 1.8, "O": 0.17}}, "ground_state": {"method": "r²SCAN+U", "program": "dft", "energy_above_hull_meV_per_atom": 79, "band_gap_eV": 0.45, "magnetic_order": "antiferromagnetic"}, "notes_on_the_results": {"notes": ["The remaining notes are on the crystal's structure and ground state.", "Learned potentials relaxed some other structures of this formula and put them higher, and DFT didn't calculate them, so one may still be lower."]}, "run_times": {"this_property": ["HSE06 single point with band energies (34 atoms, 16 k-points, bands at 3 k-points, spin-polarised): 3.9 min on 16 vCPUs (Intel Xeon)."]}}